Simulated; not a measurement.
{"formula": "Sr5NbN5", "space_group": "Pbcm", "property": "barrier to an ion's migration", "of": {"ion": "Sr", "charge": 2, "mechanism": "vacancy", "path": "the easiest"}, "method": {"name": "HSE06 in a supercell, on paths from nudged elastic bands in the learned potential PET-OMat", "program": "The DFT code, with UPET 0.3.1 and ASE 3.30 for the paths", "known_error": "In our tests on 21 barriers of charged defects in insulators, nearly all of them vacancies, HSE06 missed the measured one by 0.16 eV on average and was too low in 17, where r²SCAN missed by 0.13 eV."}, "notes": ["The barrier is the least energy, above the lowest form of one isolated vacancy, at which the hops that were found join into an endless path. The energy to make the vacancy, its binding to other defects, and zero-point motion are left out.", "The potential's own figures come from structures that the learned potential PET-OMat relaxed and DFT didn't. The potential was trained on PBE, and has no notion of charge.", "HSE06 samples the supercell's whole zone with one special k-point.", "Within one search, any second potential only recalculates the energies, with no atom moved, and its figures aren't given here.", "An element's sites are numbered in the order in which the structure lists them.", "The search follows a limited number of forms and hops, and can miss a lower path.", "Fixed settings of the search for hops, unless a run says otherwise: BFGS relaxes the defect's forms to 0.015 eV/Å or for 150 steps, whichever comes first. Each hop is first relaxed halfway along, in up to 5 of the roomiest ways past the atoms in between. Only hops that may bear on a barrier, and a few more, get a band, by one of those ways. Another way gets one only if its middle lies below that band's top, so a lower way can be missed. A band starts with 5 to 9 images between its ends, and has springs of 1 eV/Å² and the improved tangent. FIRE moves it to 0.3 eV/Å or for 25 steps, and then, with its top image climbing and looser limits for the others, to 0.04 eV/Å or for 80 steps. A band that passes a resting place is split there. A top image that hasn't settled is then moved on its own, by BFGS. A hop is given up if its ends relax to other places, if over 0.12 eV/Å is left on its top image, or if an atom jumps over 2.2 Å between images. In a larger cell BFGS relaxes each form and saddle to 0.01 eV/Å or for 110 steps, with a saddle kept from moving along its unstable mode, or along its band if none is found. It counts as lost there if its fastest atom's distance to one of its 4 nearest neighbours changes by over 0.3 Å. Any band still running 120 minutes into the search is stopped, and so is any relaxation at 180 minutes.", "Fixed settings of the denser bands in PET-OMat: up to 12 hops that still have no saddle, and may decide the easiest path or the barrier that was asked for, get such bands from two starts, and keep the lower. Those have 7 to 35 images between their ends, whatever number the run has set, and springs of 5 eV/Å². FIRE moves them whole for up to 250 steps, and only then do their top images climb, by BFGS. They are given up 220 minutes into the search, and in this potential the search's other two limits on time are 180 minutes longer than usual.", "Fixed settings of DFT's correction of a hop: it takes up to 10 quasi-Newton steps, which start from the potential's force constants and move no atom over 0.2 Å. They end once the next is predicted to change the energy by under 0.02 eV, or 0.06 after the last that is allowed, and that change is added. A saddle whose first forces reach 0.15 eV/Å (rms) is also tested by a step off it, if any step is left. HSE06 takes its own such steps after the semilocal functional's, from that one's geometry and force constants wherever it has settled the cell.", "The remaining notes are on the crystal's structure and ground state.", "The gap in r²SCAN is typically 20 to 30% too narrow, by our tests."], "caution": "Some of these results are doubtful; see the notes after them.", "structure": {"cell": {"a": 6.456, "b": 17.898, "c": 7.289}, "sites": [["Sr", "4c", 0.0412, 0.25, 0], ["Sr", "4d", 0.1855, 0.0805, 0.25], ["Sr", "4d", 0.495, 0.735, 0.25], ["Sr", "8e", 0.2913, 0.5753, 0.0065], ["Nb", "4d", 0.2783, 0.4069, 0.25], ["N", "4d", -0.0034, 0.4482, 0.25], ["N", "4d", 0.1423, 0.6761, 0.25], ["N", "4d", 0.4746, 0.489, 0.25], ["N", "8e", 0.352, 0.1539, 0.5317]], "relaxed_in": "r²SCAN", "starting_structure": "a measured one from the Crystallography Open Database"}, "values": {"barrier_eV": 1.02, "path_crosses_the_crystal": "along c", "hops_calculated_in_DFT": [{"between": "Sr2 and Sr4", "length_Å": 3.43, "saddle_above_the_lowest_form_eV": 0.88}, {"between": "Sr2 and Sr4", "length_Å": 3.55, "direction": "along ⟨201⟩", "saddle_above_the_lowest_form_eV": 1.02}, {"between": "Sr3 and Sr3", "length_Å": 3.68, "direction": "in the bc plane", "saddle_above_the_lowest_form_eV": 1.11}], "neighbours_of_the_moving_ion": {"at_the_limiting_saddle": "3 N at 2.48 to 2.65 Å, 1 more N at 3.10 Å and 2 Nb at 3.36 to 3.90 Å", "nearest_other_atom_there": "Sr at 3.34 Å", "nearest_N_there_had_they_not_moved": "2.33 to 2.66 Å", "nearest_N_when_it_is_on_its_lattice_site": "5 at 2.63 to 2.71 Å"}, "by_the_learned_potential_alone": {"barrier_without_size_correction_eV": 0.93, "energies_along_the_limiting_hop_without_size_correction_eV": [0.0, 0.21, 0.51, 0.67, 0.79, 0.86, 0.93, 0.82, 0.71], "limiting_hop_bows_by_Å": 0.3}}, "ground_state": {"method": "r²SCAN", "program": "dft", "energy_above_hull_meV_per_atom": 0, "magnetic_order": "none"}, "notes_on_the_results": {"notes": ["The supercell has 88 atoms and repeats every 9.7 Å, with the crystal's lattice held. The vacancy is made by removing Sr²⁺, against a uniform background charge, so no polaron goes with it. The lattice is r²SCAN's, and HSE06's own could give another barrier. PET-MAD was tried first, but didn't reach the saddle of a hop that might decide the barrier. The potential has no notion of charge, so its own energies may be those of another charge.", "As the potential relaxes it in this supercell, without DFT, the vacancy is lowest at Sr2 (1 atom of N has moved 1.1 Å). It is 0.37 eV higher at Sr1, 0.37 eV higher at Sr3 and 0.71 eV higher at Sr4.", "The potential, which knows no charge, moves atoms of another element by over 0.7 Å, so DFT also started the charged vacancy without that move. From both starts DFT left those atoms in the same places, to within 0.6 Å, though these needn't be where the potential put them.", "The barrier isn't corrected for the strain between the defect and its periodic copies, which is often worth 0.1 eV. The potential's correction, from a cell of 264 atoms (14.6 Å), wasn't applied, since not every form and saddle could be followed into that cell. By a sum over point charges, the charge's interaction with its copies makes the barrier too high by about 0.9 eV divided by the static permittivity, which wasn't calculated.", "For comparison, r²SCAN by the DFT code puts the limiting saddle 1.00 eV above the same form of the vacancy, in the same supercell, where HSE06 has 1.02.", "On the vacancy as r²SCAN had relaxed it, HSE06 found forces of 0.18 eV/Å (rms), and took 1 step, which moved atoms by up to 0.05 Å. On the saddle as r²SCAN had relaxed it, HSE06 found forces of 0.18 eV/Å (rms), and took 3 steps, which moved atoms by up to 0.07 Å.", "Of 19 candidate hops, the potential has a finished band for 13. The search dropped 2 of the 19 beforehand, for lying over about 5 eV halfway or for sliding to another resting place. With no correction for the cell's size, it has the limiting hop's top at 0.93 eV. The lowest hops that this calculation left to the potential are one from Sr2 to Sr3, of 3.45 Å along ⟨210⟩, with its top at 1.16 eV; one from Sr1 to Sr4, of 3.79 Å along ⟨210⟩, at 1.23 eV; one from Sr1 to Sr3, of 3.52 Å, at 1.47 eV. Those with no finished band include one from Sr4 to Sr4, of 3.81 Å, whose roughly relaxed middle lies at 1.22 eV.", "HSE06's barrier was sought only for the easiest path. In the semilocal functional, the easiest path takes 1.00 eV, and joining hops into one network in all three directions takes 1.28 eV, by a calculation that rests partly on structures which only the potential relaxed."]}, "run_times": {"this_property": ["HSE06 single point, 18 runs: from 26 s (44 atoms, 4 k-points) to 2.1 min (87 atoms, 1 k-point, charged cell) on 16 vCPUs, summing to 23 min.", "r²SCAN single point, 16 runs: from 18 s (44 atoms, 4 k-points) to 62 s (87 atoms, 1 k-point, charged cell) on 4 vCPUs, summing to 11 min.", "The learned potential PET-MAD, relaxations and nudged elastic bands for a vacancy's hops, then single points of the smaller cell in PET-OMat (87 atoms, at least 14 paths, minima and saddles relaxed again with 263 atoms): 1.8 h on 16 vCPUs (AMD EPYC).", "The learned potential PET-OMat, relaxations and nudged elastic bands for a vacancy's hops, then single points of the smaller cell in PET-MAD (87 atoms, at least 13 paths, minima and saddles relaxed again with 263 atoms): 11 min on 16 vCPUs (AMD EPYC).", "The learned potential PET-OMat, finite-difference Hessian to precondition DFT's steps, 5 runs (87 atoms): 41 to 47 s each on 4 vCPUs (Intel Xeon), summing to 3.7 min.", "Together these used 40 vCPU-hours."]}}